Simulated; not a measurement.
{"formula": "La8CoCu2", "space_group": "C2/m", "property": "electric field gradients and quadrupole couplings", "method": {"name": "r²SCAN", "program": "dft", "known_error": "In our tests on 74 crystals, none a known magnet or with a U, 83 quadrupole couplings lay typically 10% from the measured ones, but small ones can be far off, and in four salts with nearly degenerate d orbitals Fe's Mössbauer splittings were mostly 1.6 to 3 times too large."}, "notes": ["The gradients are for atoms at rest. Vzz is the tensor's principal value of largest size. A coupling is the size of eQVzz/h, for the isotope's tabulated quadrupole moment Q (Stone, IAEA, INDC(NDS)-0833, 2021). A site's number counts its element's sites in the structure's order.", "The gradients are those of the magnetic state, whose order, uneven filling of the orbitals or slight distortion can give a site a gradient or an asymmetry that the structure's symmetry forbids. Where it makes a site's atoms differ, the largest is given. An NQR line leaves out the hyperfine field of that order, which would split it.", "The remaining notes are on the crystal's structure and ground state.", "r²SCAN puts the magnetic metals Cr, Fe and Co too low in energy beside many of their compounds, so one that has been made can seem unstable, most of all where that element is among its competing phases.", "r²SCAN can give a metal moments that are too large, or that the real one lacks, and can choose the wrong order."], "caution": "Some of these results are doubtful; see the notes after them.", "values": {"sites": {"La1": {"Vzz_1e21_V_per_m2": -6.99, "asymmetry": 0.79, "isotope": "139La", "quadrupole_coupling_size_MHz": 34.8, "highest_NQR_line_MHz": 6.96}, "La2": {"Vzz_1e21_V_per_m2": -8.64, "asymmetry": 0.02, "isotope": "139La", "quadrupole_coupling_size_MHz": 43.0, "highest_NQR_line_MHz": 9.22}, "La3": {"Vzz_1e21_V_per_m2": 9.45, "asymmetry": 0.18, "isotope": "139La", "quadrupole_coupling_size_MHz": 47.1, "highest_NQR_line_MHz": 10.1}, "La4": {"Vzz_1e21_V_per_m2": -2.37, "asymmetry": 0.85, "isotope": "139La", "quadrupole_coupling_size_MHz": 11.8, "highest_NQR_line_MHz": 2.34}, "Co": {"Vzz_1e21_V_per_m2": -0.3, "asymmetry": 0.53, "isotope": "59Co", "quadrupole_coupling_size_MHz": 3.05, "highest_NQR_line_MHz": 0.634}, "Cu": {"Vzz_1e21_V_per_m2": 3.81, "asymmetry": 0.77, "Vzz_axis": "at 24° to its shortest bond (to La)", "isotope": "63Cu", "quadrupole_coupling_size_MHz": 20.3, "highest_NQR_line_MHz": 11.1}}}, "structure": {"cell": {"a": 18.692, "b": 5.212, "c": 6.971, "beta": 107.68}, "sites": [["La", "4i", 0.0885, 0, 0.4594], ["La", "4i", 0.1709, 0, 0.9968], ["La", "4i", 0.3028, 0, 0.6575], ["La", "4i", 0.4727, 0, 0.1987], ["Co", "2a", 0, 0, 0], ["Cu", "4i", 0.3244, 0, 0.2622]], "relaxed_in": "r²SCAN", "starting_structure": "a guess, made by putting other elements into a known structure and scaling its cell"}, "ground_state": {"method": "r²SCAN", "program": "dft", "energy_above_hull_meV_per_atom": 45, "magnetic_order": "antiferromagnetic"}, "notes_on_the_results": {"notes": ["By Löwdin's projections, Cu's d orbitals hold 9.65 electrons, and dxy + dx²−y² − (dxz + dyz)/2 − dz² is +0.01, with z along the axis of Vzz. These counts move charge from anions to cations, so they compare only between sites with like neighbours, and to about 0.03 electron. A positive imbalance makes Vzz more positive, but uneven p orbitals, which aren't counted, often outweigh it.", "At La1, La2, La3, La4 and Co, a coarser mesh of k-points may change the gradient by up to a quarter, or by 0.04 × 10²¹ V/m² where it is small.", "Where the asymmetry is near 1, Vzz's sign and axis say little."]}, "run_times": {"this_property": ["r²SCAN single point with electric field gradients, 2 runs (22 atoms, spin-polarised): 4.1 min (140 k-points) and 7.5 min (288 k-points) on 16 vCPUs (AMD EPYC).", "r²SCAN single point (22 atoms, 168 k-points, spin-polarised): 5.8 min on 16 vCPUs (AMD EPYC).", "Together these used 4.6 vCPU-hours."]}}